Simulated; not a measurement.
{"formula": "Y3ScO6", "space_group": "Ia-3", "property": "self-trapping of a carrier as a small polaron", "of": {"carrier": "electron"}, "method": {"name": "r²SCAN supercell at one k-point, searched from several distortions in PBEsol, with the carrier's self-interaction avoided by taking its energy from an orbital of the distorted, neutral cell and its forces from a run with a twentieth of it, and corrected for the cell's size", "program": "VASP 6.6.1, with our DFT code for the permittivities, and pydefect 0.10.1 for the correction", "known_error": "In 34 cases in oxides and halides, of which only three were free holes, it agreed with measurement on whether a carrier traps itself."}, "notes": ["The supercell has 80 atoms, and its images lie 10.4 Å apart. In that cell, at one mean-value k-point, away from Γ, VASP relaxed two starting distortions with PBEsol, and then with r²SCAN the two lowest that stayed localised. In r²SCAN, at that k-point, the undistorted cell's lowest empty orbital is 38% on Y, 36% on Sc and 27% on O, counting only what lies within spheres about the atoms, which would miss much of it if it is s-like. The electron's level is the energy of the lowest empty orbital of the distorted, neutral cell.", "The remaining notes are on the crystal's structure and ground state.", "The gap in r²SCAN is typically 20 to 30% too narrow, by our tests."], "caution": "Some of these results are doubtful; see the notes after them.", "values": {"trapping_energy_eV": null}, "structure": {"cell": {"a": 10.421}, "sites": [["Y", "24d", 0.2856, 0, 0.25], ["Sc", "8a", 0, 0, 0], ["O", "48e", 0.0921, 0.1357, 0.6277]], "relaxed_in": "r²SCAN", "starting_structure": "an ordered model of a disordered alloy, made by putting other elements into a structure from the Materials Project or the Crystallography Open Database and relaxing it with the learned potential PET-OMat"}, "ground_state": {"method": "r²SCAN", "program": "our DFT code", "energy_above_hull_meV_per_atom": 29, "magnetic_order": "none"}, "notes_on_the_results": {"notes": ["The numbers below aren't settled, and the electron may not be trapped at all, since it is spread over many atoms, and bound only by the correction for the cell's size.", "The electron traps itself, and gains 0.35 eV over a free one at the conduction-band bottom. Its level lies 1.45 eV below that edge, and the distortion costs 1.10 eV of that. But little of this electron lies on any one atom. Beside defects, such electrons came out up to 1 eV deeper than in HSE06, so it may really be free.", "14% of its orbital is on one Y, with 28% in all on two more Y nearby. The first Y's 6 bonds to O, of 2.24 to 2.29 Å, lengthen by between 0.00 and 0.08 Å.", "These energies already include pydefect's correction for the cell's small size, mostly for the ions' polarisation beyond it. It lowers the electron's energy by 0.35 eV and deepens its level by 0.68 eV, but those parts depend on the supercell, and only the totals belong to the crystal. The correction uses a high-frequency permittivity of 3.9, and a static permittivity of 14.5.", "The other starting structure left the electron on a single Sc (one with 6 O neighbours), 0.13 eV higher.", "Hopping barrier: not settled, since at a hop's midpoint the carrier spreads too far for this cell to show whether it is still bound.", "The remaining notes are on the crystal's structure and ground state.", "The crystal lies 29 meV per atom above another structure of this formula, one built by analogy with a form of Ho₃ScO₆, in space group R-3."]}, "run_times": {"this_property": ["Our DFT code, r²SCAN single point (40 atoms, 3×3×3 k-mesh): 14 s on 4 vCPUs (Intel Xeon).", "Our DFT code, r²SCAN DFPT Γ-point phonons, permittivity and Born charges with their ground state (40 atoms, 3×3×3 k-mesh, further k-points of its own for the field's response): 97 s on 16 vCPUs (AMD EPYC).", "pydefect, finite-size charge corrections, 5 runs: 2 to 5 s each on 4 vCPUs (Intel Xeon), summing to 16 s."]}}